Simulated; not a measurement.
{"formula": "Ba2CdTeO6", "space_group": "R-3", "property": "refractive index and optical absorption", "method": {"name": "r²SCAN by independent particles, moved to HSE06's gap, without excitons, local fields, phonons or spin–orbit coupling", "program": "dft", "known_error": "In our tests on 54 crystals with direct gaps over 1.2 eV, it missed the refractive index measured below the gap by 3% on average, while Abbe numbers were about a quarter too high, and absorption near the edge was often only half the measured."}, "notes": ["If p, d or f levels of Te form a band edge, spin–orbit coupling mixes them, which can brighten a weak or forbidden transition, though not one that parity forbids.", "The onsets share the error of HSE06's gap. In our tests on 31 oxides and halides of Zn, Cd, Ga, In, Ge, Sn or Sb, HSE06's gap was nearly always narrower than the measured one, by 0.55 eV on average.", "The remaining notes are on the crystal's structure and ground state.", "The gap of an oxide of Zn, Cd, In or tetravalent Sn in r²SCAN is often half the real one."], "values": {"refractive_index_at_long_wavelengths": 1.97, "electronic_permittivity": 3.88, "refractive_index_at_589_nm": 2.01, "refractive_index_at_589_nm_by_polarisation": {"across c": 2.02, "along c": 2.01}, "birefringence_at_long_wavelengths": 0.004, "birefringence_at_589_nm": 0.004, "abbe_number": 29, "onset_of_direct_absorption_at_1_per_μm_eV": 3.57, "onset_above_band_gap_eV": 0.65, "onset_of_direct_absorption_at_10_per_μm_eV": 5.0, "direct_absorption_at_589_nm_per_μm": 0, "efficiency_of_an_ideal_solar_cell_0.5_μm_thick_by_direct_absorption_percent": 1.4}, "structure": {"cell": {"a": 5.926, "c": 14.474}, "sites": [["Ba", "6c", 0, 0, 0.25], ["Cd", "3a", 0, 0, 0], ["Te", "3b", 0, 0, 0.5], ["O", "18f", 0.0267, 0.493, 0.2437]], "relaxed_in": "r²SCAN", "starting_structure": "a calculated one, made by putting other elements into a structure from the Materials Project or the Crystallography Open Database and relaxing it with the learned potential PET-OMat"}, "ground_state": {"method": "r²SCAN", "program": "dft", "energy_above_hull_meV_per_atom": 0, "magnetic_order": "none"}, "notes_on_the_results": {"notes": ["Every transition is moved up by 0.99 eV, which makes the least direct gap 2.92 eV, as in HSE06. That is also its band gap.", "The transition across r²SCAN's least direct gap, at Γ, is forbidden or nearly so: its Kane energy 2|p|²/m is under 0.01 eV. The first transition at that point whose mean Kane energy is 1 eV or more lies 0.67 eV higher.", "Direct absorption that is under 1 per μm, but can still matter in a thick piece, begins at the least direct gap of 2.92 eV.", "The polarisations' onsets lie close together: their spread, from where one reaches 1 per μm to where all do, is 0.01 eV.", "Up to 10 eV, the mean ε₂, smoothed by 0.1 eV, has a peak of 5.2 at 8.8 eV.", "Sunlight (AM1.5G) offers 2.3 mA/cm² above the band gap of 2.92 eV, of which a film 500 nm thick on a mirror, with no reflection at its front, absorbs 0.6. With only the radiative loss of a perfect absorber with that gap, a film's efficiency would be 1.4%."]}, "run_times": {"this_property": ["HSE06 single point with band energies (10 atoms, 4×4×4 k-mesh, bands at 1 k-point): 12 s on 16 vCPUs (AMD EPYC).", "r²SCAN single point with independent-particle optics, 2 runs (10 atoms, 5×5×5 k-mesh): 8 s (1 k-point for the optics, 26 empty bands) and 5.7 min (42 empty bands, k·p interpolation between the k-points) on 4 vCPUs (Intel Xeon 6975P-C).", "Together these used 27 vCPU-minutes."]}}